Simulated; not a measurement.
{"formula": "Sc3RhZn2", "space_group": "Cmmm", "property": "plasma frequency and Fermi velocity", "method": {"name": "r²SCAN", "program": "The DFT code and BoltzTraP2 26.3.1", "known_error": "In our tests on 28 metals, its plasma frequencies missed the measured ones by 13% in the median and were mostly too high, most of all in the magnets Fe and FeSn, at 1.7 and 2.6 times the measured."}, "notes": ["BoltzTraP2 interpolated the bands from 822 irreducible k-points. The sums over the Fermi surface are at 300 K, without spin–orbit coupling. The plasma frequency is Drude's, unscreened. All electrons are taken to have one mean free path λ, which isn't calculated. Correlations that make electrons heavier are left out."], "structure": {"cell": {"a": 4.642, "b": 13.839, "c": 3.323}, "sites": [["Sc", "2a", 0, 0, 0], ["Sc", "4i", 0, 0.3403, 0], ["Rh", "2c", 0.5, 0, 0.5], ["Zn", "4j", 0, 0.1701, 0.5]], "relaxed_in": "r²SCAN", "starting_structure": "a calculated one from the Alexandria database"}, "values": {"plasma_frequency_eV": 4.31, "rms_fermi_velocity_1e5_m_per_s": 4.72, "resistivity_times_mean_free_path_1e-16_ohm_m2": 13.1, "lowest_plasma_frequency_eV": 3.39, "highest_plasma_frequency_eV": 5.24, "resistivity_times_mean_free_path_along_best_axis_1e-16_ohm_m2": 9.25, "resistivity_times_mean_free_path_along_worst_axis_1e-16_ohm_m2": 19.3}, "ground_state": {"method": "r²SCAN", "program": "dft", "energy_above_hull_meV_per_atom": 11, "magnetic_order": "none"}, "notes_on_the_results": {"notes": ["The plasma frequency is 5.24 eV along c, 4.09 along a and 3.39 along b, with a root mean square of 4.31. On their own k-mesh, these sums have 0.57 states per eV and atom at the Fermi level.", "The resistivity times λ is 9.25 × 10⁻¹⁶ Ω m² along c, 14.4 along a and 19.3 along b, with a harmonic mean of 13.1."]}, "run_times": {"this_property": ["r²SCAN single point with band energies (6 atoms, 384 k-points, bands at 132 k-points): 15 s on 4 vCPUs (AMD EPYC).", "r²SCAN single point with band energies, 4 runs (6 atoms, 384 k-points): from 7 s (bands at 318 k-points) to 8 s (bands at 320 k-points) on 16 vCPUs (AMD EPYC), summing to 30 s.", "BoltzTraP2, band interpolation and Boltzmann transport, 3 runs (6 atoms, 6 bands): from 6 s (132 irreducible k-points) to 11 s (822 irreducible k-points) on 4 vCPUs, summing to 23 s.", "Together these used 11 vCPU-minutes."]}}